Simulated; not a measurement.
{"formula": "Ca8Rh2Ir", "space_group": "Cm", "property": "relaxed structure and formation energy", "method": {"name": "r²SCAN", "program": "our DFT code", "known_error": "On alloys and other crystals with few anions or none in our tests, it missed measured formation enthalpies by 0.05 eV per atom and volumes by 1.5% on average. Its competing phases and elements may have used any of our builds. Put on one zero, their energies agreed within 0.13 meV per atom in nine of ten, but about one magnetic run in fifty ended in another state."}, "notes": ["A learned potential took the relaxation's first steps, and DFT finished it. No distortion of lower symmetry was looked for, except any that an order of spins or orbitals brings, so the crystal may be unstable against one.", "The values with spin–orbit coupling rest on a further run, with no atom moved. All the others leave it out. In our tests on six compounds, our DFT code and VASP differed by 0.01 eV per atom on average in the coupling's effect on the formation energy.", "The hull is built from a list of measured and predicted phases of these elements, in the same method. Most of those were relaxed by a learned potential and then loosely by DFT, which in a few left the potential's cell as it was.", "In our tests the cohesive energies of 22 transition metals missed by 0.4 eV per atom on average, and a compound carries its elements' errors in proportion.", "The states at the Fermi level are averaged over about 0.1 eV.", "A label such as Ca1 counts that element's sites, in the structure's order.", "The formation energy is relative to fcc Ca, fcc Rh and fcc Ir.", "Our list of phases has no other structure of this formula, so none was compared."], "structure": {"cell": {"a": 8.493, "b": 12.829, "c": 6.273, "beta": 111.26}, "sites": [["Ca", "2a", 0, 0, 0], ["Ca", "2a", 0.2993, 0, 0.6072], ["Ca", "4b", 0.1321, 0.2977, 0.7762], ["Ca", "4b", 0.3558, 0.3683, 0.3748], ["Ca", "4b", 0.4374, 0.1361, 0.1691], ["Rh", "4b", 0.1654, 0.1855, 0.3249], ["Ir", "2a", 0.64, 0, 0.9929]], "relaxed_in": "r²SCAN", "before_relaxation": {"source": "a calculated one from the Alexandria database", "space_group": "Cm", "cell": {"a": 8.577, "b": 12.901, "c": 6.186, "beta": 110.52}, "sites": [["Ca", "2a", 0, 0, 0], ["Ca", "2a", 0.2964, 0, 0.6117], ["Ca", "4b", 0.1342, 0.2936, 0.7869], ["Ca", "4b", 0.3526, 0.3688, 0.3792], ["Ca", "4b", 0.4379, 0.1342, 0.178], ["Rh", "4b", 0.1586, 0.1852, 0.3186], ["Ir", "2a", 0.6397, 0, 0.9902]]}}, "values": {"formation_energy_eV_per_atom": -0.256, "energy_above_hull_meV_per_atom": 75, "cohesive_energy_eV_per_atom": 3.41, "band_gap_eV": 0.0, "states_at_fermi_level_per_eV_per_atom": 0.47, "unenhanced_sommerfeld_coefficient_mJ_per_K2_per_mol_of_atoms": 1.11, "density_g_per_cm3": 3.75, "volume_Å3_per_atom": 28.96, "magnetic_order": "none", "formation_energy_with_spin_orbit_eV_per_atom": -0.243, "band_gap_with_spin_orbit_eV": 0.0, "states_at_fermi_level_with_spin_orbit_per_eV_per_atom": 0.47, "dimensions_of_bonding": 3, "is_polar": true, "nearest_neighbours_Å": {"Ca–Rh": 2.8, "Ca–Ir": 2.92}, "neighbours": {"Ca1": "1 Ir at 3.04 Å, 2 Rh at 3.12 Å and 7 Ca at 3.46 to 3.91 Å", "Ca2 and Ca5": "2 Rh at 2.89 to 2.94 Å, 1 Ir at 2.93 to 3.03 Å and 9 Ca at 3.31 to 3.90 Å", "Ca3": "1 Ir at 2.92 Å, 2 Rh at 3.28 and 3.65 Å and 8 Ca at 3.48 to 3.91 Å", "Ca4": "2 Rh at 2.80 and 2.84 Å, 1 Ir at 2.96 Å and 7 Ca at 3.31 to 3.77 Å", "Rh": "8 Ca at 2.80 to 3.65 Å", "Ir": "8 Ca at 2.92 to 3.04 Å"}, "lowest_mixture_of_other_formulas": [{"formula": "Ca5Rh2", "space_group": "C2/c", "share_of_atoms": 0.636, "formation_energy_eV_per_atom": -0.333, "structure_is_from": "Alexandria"}, {"formula": "Ca3Ir", "space_group": "Pnma", "share_of_atoms": 0.364, "formation_energy_eV_per_atom": -0.327, "structure_is_from": "Alexandria"}], "energy_above_that_mixture_meV_per_atom": 75}, "notes_on_the_results": {"notes": ["No moments survive from a start with parallel spins."]}, "run_times": {"relaxation_and_ground_state": ["The learned potential PET-MAD, first guess at the structure, which DFT may not use (11 atoms): 12 s on 4 vCPUs (AMD EPYC).", "Our DFT code, r²SCAN single point, 2 runs (11 atoms): 21 s (96 k-points, light settings) and 45 s (36 k-points, spin-polarised) on 4 vCPUs (AMD EPYC).", "Our DFT code, r²SCAN single point, 2 runs (11 atoms): 15 s (96 k-points, spin-polarised, light settings) and 19 s (288 k-points) on 16 vCPUs (AMD EPYC).", "Our DFT code, r²SCAN relaxation (11 atoms, 120 k-points, 5 steps): 22 s on 16 vCPUs (AMD EPYC).", "Our DFT code, r²SCAN single point with band energies (11 atoms, 150 k-points, bands at 209 k-points): 39 s on 16 vCPUs (AMD EPYC).", "Our DFT code, r²SCAN single point with density of states (11 atoms, 75 k-points, 600-point k-mesh for the density of states): 25 s on 16 vCPUs (AMD EPYC).", "Our DFT code, r²SCAN+SOC single point with density of states (11 atoms, 75 k-points, 600-point k-mesh for the density of states): 76 s on 16 vCPUs (AMD EPYC).", "Together these used 57 vCPU-minutes."]}}